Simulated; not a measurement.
{"formula": "ZrSiTe4", "space_group": "Cmc2_1", "property": "piezoelectric response", "method": {"name": "r²SCAN+rVV10, from the Berry phases and stresses of strained cells, the Born charges and the vibrations at Γ, at 0 K, with the response to a field in r²SCAN", "program": "our DFT code", "known_error": "In our tests of r²SCAN on three crystals like wurtzite, d₃₃ was 2 to 20% from the measured one, and a soft crystal's coefficients, or those whose electrons' and atoms' parts largely cancel, can be much further off."}, "notes": ["The coefficients are the independent ones of one domain, in Voigt's notation, with x along a and y in the plane of a and b. e is for a held strain, and d for a free crystal. Both change sign in the inverted crystal.", "The values leave out spin–orbit coupling.", "The remaining notes are on the crystal's structure and ground state.", "Without spin–orbit coupling, a narrow gap in r²SCAN+rVV10 of a compound of Sb, Te, Hg or Tl can be too wide as well as too narrow."], "structure": {"cell": {"a": 3.977, "b": 16.096, "c": 10.984}, "sites": [["Zr", "4a", 0, 0.1546, 0], ["Si", "4a", 0, 0.2691, 0.1919], ["Te", "4a", 0, 0.1258, 0.7218], ["Te", "4a", 0, 0.2194, 0.4183], ["Te", "4a", 0, 0.3986, 0.6863], ["Te", "4a", 0, 0.4807, 0.4676]], "relaxed_in": "r²SCAN+rVV10", "starting_structure": "a calculated one from the Alexandria database"}, "values": {"largest_longitudinal_e_C_per_m2": 0.39, "largest_longitudinal_d_pC_per_N": 8.6, "largest_shear_d_pC_per_N": 12.6, "size_of_hydrostatic_d_pC_per_N": 8.2, "largest_longitudinal_g_mV_m_per_N": 72.6, "largest_thickness_coupling_k2_percent": 2.4, "largest_shear_thickness_coupling_k2_percent": 3.4, "largest_clamped_film_e31f_C_per_m2": 0.21, "largest_harvesting_figure_GPa": 0.36, "e_C_per_m2": {"e15": 0.1, "e24": 0.27, "e31": -0.1, "e32": 0.27, "e33": 0.3}, "d_pC_per_N": {"d15": 4.1, "d24": 12.6, "d31": -2.6, "d32": 8.2, "d33": 2.6}, "elastic_constants_GPa": {"C11": 94.2, "C12": 13.9, "C13": 14.3, "C22": 32.0, "C23": 16.3, "C33": 80.0, "C44": 21.1, "C55": 23.3, "C66": 14.6}}, "ground_state": {"method": "r²SCAN+rVV10", "program": "our DFT code", "energy_above_hull_meV_per_atom": 14, "magnetic_order": "none"}, "repeats": [{"of": "piezoelectricity", "report": ["Piezoelectricity: no result. By our estimate, VASP's Berry phases would need more time or memory for this cell and gap than we allow."]}], "notes_on_the_results": {"notes": ["The longitudinal e is largest in size along (x, y, z) = (0.00, 0.68, 0.73), at +0.39 C/m². Of that, +0.04 comes from the electrons with the atoms held, and +0.35 from the atoms' shifts.", "A plate's most nearly longitudinal thickness vibration has a coupling k² of up to 2.4%, with the plate's normal along (x, y, z) = (0.00, 0.89, 0.46). Along it, the static permittivity with the cell held is 12.1, and the stiffness against stretching is 43 GPa. A shear thickness vibration's k² is up to 3.4%, with the normal along b. Its motion is along (x, y, z) = (0.00, 0.00, 1.00), with an e of 0.27 C/m² in size and a stiffness at zero field of 21.1 GPa. The static permittivity along that normal is 10.8.", "In a film that its substrate holds in the plane, the transverse coefficient e₃₁,f, which is the charge on its faces for a stretch in the plane, is up to 0.21 C/m² in size, with the film's normal along c. With that normal, e₃₁,f is +0.21 C/m² for a stretch along (x, y, z) = (0.00, 1.00, 0.00), against −0.15 for one across that. Of the +0.21, +0.18 comes from the electrons with the atoms held, and +0.03 from the atoms' shifts. The harvesting figure e₃₁,f²/ε is up to 0.36 GPa, with the normal along (x, y, z) = (0.00, 0.92, 0.39), where e₃₁,f is 0.20 C/m² in size and the film's relative permittivity is 12.1.", "In size, the largest longitudinal d is 8.6 pC/N, along (x, y, z) = (0.00, 0.79, 0.62). The largest voltage coefficient g of a plate with electrodes on its faces, which is d over the free crystal's permittivity, both along its normal, is 72.6 mV m/N, along (x, y, z) = (0.00, 0.84, 0.55). The largest shear coefficient of any cut is 12.6 pC/N in size, with the field along b, and the shear in a plane that contains the field. The hydrostatic coefficient, which is the polarisation that an equal pressure on all sides gives, is 8.2 pC/N in size. For a field along the polar axis, in whichever sense gives the larger result, the least of the three principal strain coefficients is −2.6 pC/N."]}, "run_times": {"this_property": ["Our DFT code, r²SCAN+rVV10 finite-difference Γ-point phonons with their ground state (12 atoms, 120 k-points): 5.8 min on 16 vCPUs (Intel Xeon).", "Our DFT code, r²SCAN DFPT permittivity and Born charges with their ground state (12 atoms, 120 k-points, 810-point k-mesh for the density and further k-points of its own for the field's response): 4.3 min on 16 vCPUs (Intel Xeon).", "Our DFT code, r²SCAN+rVV10 single point with Berry-phase polarisation, 7 runs (12 atoms, 720 k-points): 34 s to 1.9 min each on 16 vCPUs, summing to 8.1 min.", "Together these used 4.9 vCPU-hours."]}}